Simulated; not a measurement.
{"material": "amorphous Al₀.₈Sc₀.₂O₁.₅ on 4H-SiC", "family": "amorphous insulators on GaN and silicon carbide", "design": {"channel": "4H-SiC", "host": "Al", "guest": "Sc", "share": 0.2, "nitrogen": 0}, "what": "one periodic stack of amorphous Al₀.₈Sc₀.₂O₁.₅ and 4H-SiC(0001), with two interfaces", "formula": "Al35Sc9C120H24O78Si120", "method": "Quenched from the melt with the learned potential PET-MAD, and partly relaxed in r²SCAN with the channel's inner planes held. The barriers use this stack's line-up, HSE06 edges for the channel, and dielectric-dependent PBE0 edges for the vibrating glass. The channel is two mirrored halves, whose backs are capped with hydrogen and face each other across a gap.", "check_against_measurements": {"summary": "Barriers for holes were compared with 18 photoemission values from three groups, mostly of simple oxides on GaN. A change of insulator within one group's values was 0.63 eV off, against 1.03 eV for predicting no change, but among the metal oxides alone it was hardly better than predicting no change. Barriers for electrons failed the same check (1.6 eV off, no better than no change), and oxynitrides, the interface's own dipole and the other properties are unchecked.", "properties": {"barrier for holes": {"bar": "missed, with an error in a change of 0.63 eV, where 0.5 was allowed and predicting no change gives 1.03", "least_change_taken_as_resolved": "0.65 eV"}}, "failed": {"barrier for electrons": "an error in a change of 1.63 eV, against a bar of 0.50 and 1.60 for predicting no change"}}, "caveats": ["The hybrid's gaps of these glasses can miss those of real films by about 2 eV either way. Silica's is 9.9 eV against a measured 8.9 (Afanas'ev and Stesmans, 2000), and MgO's barriers on GaN are 2.3 eV for holes and 0.1 for electrons, against a measured 1.2 and 2.8 (Supardan and colleagues, 2019)."], "caution": "Some of these results are doubtful; see the notes after them.", "against_photoemission": "This very pair wasn't compared. In the check's Al₂O₃ on 4H-SiC, the insulator's conduction edge over the channel's valence edge is 0.82 eV below one group's measured value, and the barrier for holes is 0.71 eV above one group's measured value. This design may miss by another amount.", "quench_ps": 13.8, "barriers_ev": {"electrons": 0.93, "holes": 2.918}, "r2scan_gap_at_one_k_point_ev": 2.267, "largest_force_left_ev_angstrom": 0.136, "structure_from_learned_potential": {"lattice_angstrom": [[9.228, 5.328, 0.0], [-9.228, 5.328, 0.0], [0.0, 0.0, 44.659]], "sites_fractional": [["Si", 0.9979, 0.5004, 0.6135], ["Si", 0.1655, 0.8351, 0.6132], ["Si", 0.0019, 0.0039, 0.6152], ["Si", 0.1615, 0.3301, 0.6149], ["Si", 0.3344, 0.6654, 0.6151], ["Si", 0.3328, 0.166, 0.6133], ["Si", 0.4972, 0.5005, 0.6137], ["Si", 0.6633, 0.8333, 0.6136], ["Si", 0.5008, 0.0031, 0.6131], ["Si", 0.664, 0.3355, 0.6131], ["Si", 0.8287, 0.6657, 0.613], ["Si", 0.8328, 0.1702, 0.6132], ["C", 0.1665, 0.6672, 0.6008], ["C", 0.3327, 0.9998, 0.5994], ["C", 0.1669, 0.1665, 0.5997], ["C", 0.3301, 0.4975, 0.6002], ["C", 0.4984, 0.8351, 0.5996], ["C", 0.4983, 0.3342, 0.5997], ["C", 0.6642, 0.6674, 0.5994], ["C", 0.8334, 0.0018, 0.6008], ["C", 0.6667, 0.1701, 0.5993], ["C", 0.8312, 0.5003, 0.5993], ["C", 0.9972, 0.8341, 0.6003], ["C", 0.9982, 0.335, 0.5995], ["Si", 0.167, 0.6667, 0.5577], ["Si", 0.3331, 0.9997, 0.5571], ["Si", 0.1668, 0.1667, 0.5575], ["Si", 0.3326, 0.4993, 0.5578], ["Si", 0.4994, 0.8335, 0.5574], ["Si", 0.4994, 0.3335, 0.5572], ["Si", 0.6661, 0.6669, 0.5572], ["Si", 0.8336, 0.0003, 0.5577], ["Si", 0.6669, 0.1674, 0.557], ["Si", 0.8329, 0.4997, 0.557], ["Si", 0.9993, 0.8338, 0.5575], ["Si", 0.9998, 0.3337, 0.5573], ["C", 0.1667, 0.5, 0.5433], ["C", 0.3333, 0.8333, 0.5433], ["C", 0.1667, 1.0, 0.5433], ["C", 0.3333, 0.3333, 0.5433], ["C", 0.5, 0.6667, 0.5433], ["C", 0.5, 0.1667, 0.5433], ["C", 0.6667, 0.5, 0.5433], ["C", 0.8333, 0.8333, 0.5433], ["C", 0.6667, 1.0, 0.5433], ["C", 0.8333, 0.3333, 0.5433], ["C", 0.0, 0.6667, 0.5433], ["C", 0.0, 0.1667, 0.5433], ["Si", 0.1667, 0.5, 0.5009], ["Si", 0.3333, 0.8333, 0.5009], ["Si", 0.1667, 1.0, 0.5009], ["Si", 0.3333, 0.3333, 0.5009], ["Si", 0.5, 0.6667, 0.5009], ["Si", 0.5, 0.1667, 0.5009], ["Si", 0.6667, 0.5, 0.5009], ["Si", 0.8333, 0.8333, 0.5009], ["Si", 0.6667, 1.0, 0.5009], ["Si", 0.8333, 0.3333, 0.5009], ["Si", 0.0, 0.6667, 0.5009], ["Si", 0.0, 0.1667, 0.5009], ["C", 0.1667, 0.6667, 0.4868], ["C", 0.3333, 0.0, 0.4868], ["C", 0.1667, 0.1667, 0.4868], ["C", 0.3333, 0.5, 0.4868], ["C", 0.5, 0.8333, 0.4868], ["C", 0.5, 0.3333, 0.4868], ["C", 0.6667, 0.6667, 0.4868], ["C", 0.8333, 0.0, 0.4868], ["C", 0.6667, 0.1667, 0.4868], ["C", 0.8333, 0.5, 0.4868], ["C", 0.0, 0.8333, 0.4868], ["C", 0.0, 0.3333, 0.4868], ["Si", 0.1667, 0.6667, 0.4445], ["Si", 0.3333, 0.0, 0.4445], ["Si", 0.1667, 0.1667, 0.4445], ["Si", 0.3333, 0.5, 0.4445], ["Si", 0.5, 0.8333, 0.4445], ["Si", 0.5, 0.3333, 0.4445], ["Si", 0.6667, 0.6667, 0.4445], ["Si", 0.8333, 0.0, 0.4445], ["Si", 0.6667, 0.1667, 0.4445], ["Si", 0.8333, 0.5, 0.4445], ["Si", 0.0, 0.8333, 0.4445], ["Si", 0.0, 0.3333, 0.4445], ["C", 1.0, 0.5, 0.4305], ["C", 0.1667, 0.8333, 0.4305], ["C", 0.0, 0.0, 0.4305], ["C", 0.1667, 0.3333, 0.4305], ["C", 0.3333, 0.6667, 0.4305], ["C", 0.3333, 0.1667, 0.4305], ["C", 0.5, 0.5, 0.4305], ["C", 0.6667, 0.8333, 0.4305], ["C", 0.5, 1.0, 0.4305], ["C", 0.6667, 0.3333, 0.4305], ["C", 0.8333, 0.6667, 0.4305], ["C", 0.8333, 0.1667, 0.4305], ["Si", 1.0, 0.5, 0.3881], ["Si", 0.1667, 0.8333, 0.3881], ["Si", 0.0, 0.0, 0.3881], ["Si", 0.1667, 0.3333, 0.3881], ["Si", 0.3333, 0.6667, 0.3881], ["Si", 0.3333, 0.1667, 0.3881], ["Si", 0.5, 0.5, 0.3881], ["Si", 0.6667, 0.8333, 0.3881], ["Si", 0.5, 1.0, 0.3881], ["Si", 0.6667, 0.3333, 0.3881], ["Si", 0.8333, 0.6667, 0.3881], ["Si", 0.8333, 0.1667, 0.3881], ["C", 0.1667, 0.6667, 0.374], ["C", 0.3333, 0.0, 0.374], ["C", 0.1667, 0.1667, 0.374], ["C", 0.3333, 0.5, 0.374], ["C", 0.5, 0.8333, 0.374], ["C", 0.5, 0.3333, 0.374], ["C", 0.6667, 0.6667, 0.374], ["C", 0.8333, 0.0, 0.374], ["C", 0.6667, 0.1667, 0.374], ["C", 0.8333, 0.5, 0.374], ["C", 0.0, 0.8333, 0.374], ["C", 0.0, 0.3333, 0.374], ["H", 0.1667, 0.6667, 0.35], ["H", 0.3333, 0.0, 0.35], ["H", 0.1667, 0.1667, 0.35], ["H", 0.3333, 0.5, 0.35], ["H", 0.5, 0.8333, 0.35], ["H", 0.5, 0.3333, 0.35], ["H", 0.6667, 0.6667, 0.35], ["H", 0.8333, 0.0, 0.35], ["H", 0.6667, 0.1667, 0.35], ["H", 0.8333, 0.5, 0.35], ["H", 0.0, 0.8333, 0.35], ["H", 0.0, 0.3333, 0.35], ["Si", 0.0109, 0.5117, 0.9958], ["Si", 0.1716, 0.8366, 0.9979], ["Si", 0.9998, 0.0063, 0.9992], ["Si", 0.1654, 0.3361, 0.0018], ["Si", 0.3357, 0.6709, 0.002], ["Si", 0.3325, 0.171, 0.9995], ["Si", 0.4978, 0.5036, 0.0017], ["Si", 0.6673, 0.8349, 0.9997], ["Si", 0.5036, 0.0048, 0.9985], ["Si", 0.6703, 0.3359, 0.9991], ["Si", 0.8326, 0.6701, 0.9976], ["Si", 0.8321, 0.1675, 0.0], ["C", 0.1696, 0.6717, 0.0144], ["C", 0.3356, 0.0052, 0.0127], ["C", 0.1668, 0.1692, 0.0144], ["C", 0.3321, 0.5023, 0.0156], ["C", 0.5025, 0.8379, 0.0138], ["C", 0.5021, 0.3364, 0.0132], ["C", 0.6668, 0.6684, 0.0142], ["C", 0.8334, 0.0019, 0.0141], ["C", 0.6683, 0.1704, 0.0142], ["C", 0.8382, 0.5048, 0.0113], ["C", 0.0018, 0.8375, 0.0117], ["C", 0.999, 0.338, 0.0127], ["Si", 0.1665, 0.6673, 0.0562], ["Si", 0.3336, 0.0007, 0.0556], ["Si", 0.1665, 0.1665, 0.0566], ["Si", 0.333, 0.5004, 0.0572], ["Si", 0.5006, 0.8346, 0.0562], ["Si", 0.5006, 0.3335, 0.0561], ["Si", 0.6671, 0.6671, 0.0563], ["Si", 0.8334, 0.0002, 0.0563], ["Si", 0.6669, 0.1673, 0.0562], ["Si", 0.8349, 0.501, 0.055], ["Si", 0.0003, 0.8339, 0.0552], ["Si", 0.9994, 0.3348, 0.0557], ["C", 0.1667, 0.5, 0.0704], ["C", 0.3333, 0.8333, 0.0704], ["C", 0.1667, 1.0, 0.0704], ["C", 0.3333, 0.3333, 0.0704], ["C", 0.5, 0.6667, 0.0704], ["C", 0.5, 0.1667, 0.0704], ["C", 0.6667, 0.5, 0.0704], ["C", 0.8333, 0.8333, 0.0704], ["C", 0.6667, 1.0, 0.0704], ["C", 0.8333, 0.3333, 0.0704], ["C", 0.0, 0.6667, 0.0704], ["C", 0.0, 0.1667, 0.0704], ["Si", 0.1667, 0.5, 0.1128], ["Si", 0.3333, 0.8333, 0.1128], ["Si", 0.1667, 1.0, 0.1128], ["Si", 0.3333, 0.3333, 0.1128], ["Si", 0.5, 0.6667, 0.1128], ["Si", 0.5, 0.1667, 0.1128], ["Si", 0.6667, 0.5, 0.1128], ["Si", 0.8333, 0.8333, 0.1128], ["Si", 0.6667, 1.0, 0.1128], ["Si", 0.8333, 0.3333, 0.1128], ["Si", 0.0, 0.6667, 0.1128], ["Si", 0.0, 0.1667, 0.1128], ["C", 0.1667, 0.6667, 0.1269], ["C", 0.3333, 0.0, 0.1269], ["C", 0.1667, 0.1667, 0.1269], ["C", 0.3333, 0.5, 0.1269], ["C", 0.5, 0.8333, 0.1269], ["C", 0.5, 0.3333, 0.1269], ["C", 0.6667, 0.6667, 0.1269], ["C", 0.8333, 0.0, 0.1269], ["C", 0.6667, 0.1667, 0.1269], ["C", 0.8333, 0.5, 0.1269], ["C", 0.0, 0.8333, 0.1269], ["C", 0.0, 0.3333, 0.1269], ["Si", 0.1667, 0.6667, 0.1692], ["Si", 0.3333, 0.0, 0.1692], ["Si", 0.1667, 0.1667, 0.1692], ["Si", 0.3333, 0.5, 0.1692], ["Si", 0.5, 0.8333, 0.1692], ["Si", 0.5, 0.3333, 0.1692], ["Si", 0.6667, 0.6667, 0.1692], ["Si", 0.8333, 0.0, 0.1692], ["Si", 0.6667, 0.1667, 0.1692], ["Si", 0.8333, 0.5, 0.1692], ["Si", 0.0, 0.8333, 0.1692], ["Si", 0.0, 0.3333, 0.1692], ["C", 1.0, 0.5, 0.1831], ["C", 0.1667, 0.8333, 0.1831], ["C", 0.0, 0.0, 0.1831], ["C", 0.1667, 0.3333, 0.1831], ["C", 0.3333, 0.6667, 0.1831], ["C", 0.3333, 0.1667, 0.1831], ["C", 0.5, 0.5, 0.1831], ["C", 0.6667, 0.8333, 0.1831], ["C", 0.5, 1.0, 0.1831], ["C", 0.6667, 0.3333, 0.1831], ["C", 0.8333, 0.6667, 0.1831], ["C", 0.8333, 0.1667, 0.1831], ["Si", 1.0, 0.5, 0.2255], ["Si", 0.1667, 0.8333, 0.2255], ["Si", 0.0, 0.0, 0.2255], ["Si", 0.1667, 0.3333, 0.2255], ["Si", 0.3333, 0.6667, 0.2255], ["Si", 0.3333, 0.1667, 0.2255], ["Si", 0.5, 0.5, 0.2255], ["Si", 0.6667, 0.8333, 0.2255], ["Si", 0.5, 1.0, 0.2255], ["Si", 0.6667, 0.3333, 0.2255], ["Si", 0.8333, 0.6667, 0.2255], ["Si", 0.8333, 0.1667, 0.2255], ["C", 0.1667, 0.6667, 0.2396], ["C", 0.3333, 0.0, 0.2396], ["C", 0.1667, 0.1667, 0.2396], ["C", 0.3333, 0.5, 0.2396], ["C", 0.5, 0.8333, 0.2396], ["C", 0.5, 0.3333, 0.2396], ["C", 0.6667, 0.6667, 0.2396], ["C", 0.8333, 0.0, 0.2396], ["C", 0.6667, 0.1667, 0.2396], ["C", 0.8333, 0.5, 0.2396], ["C", 0.0, 0.8333, 0.2396], ["C", 0.0, 0.3333, 0.2396], ["H", 0.1667, 0.6667, 0.2636], ["H", 0.3333, 0.0, 0.2636], ["H", 0.1667, 0.1667, 0.2636], ["H", 0.3333, 0.5, 0.2636], ["H", 0.5, 0.8333, 0.2636], ["H", 0.5, 0.3333, 0.2636], ["H", 0.6667, 0.6667, 0.2636], ["H", 0.8333, 0.0, 0.2636], ["H", 0.6667, 0.1667, 0.2636], ["H", 0.8333, 0.5, 0.2636], ["H", 0.0, 0.8333, 0.2636], ["H", 0.0, 0.3333, 0.2636], ["O", 0.4958, 0.3234, 0.6989], ["Sc", 0.6672, 0.9904, 0.6766], ["O", 0.7778, 0.1119, 0.8475], ["O", 0.6671, 0.8195, 0.753], ["O", 0.817, 0.1544, 0.9632], ["O", 0.3035, 0.7477, 0.8495], ["Al", 0.6543, 0.5099, 0.6744], ["O", 0.2642, 0.5753, 0.9134], ["O", 0.488, 0.7674, 0.8043], ["O", 0.0043, 0.0383, 0.9624], ["Al", 0.3634, 0.0202, 0.9005], ["O", 0.5163, 0.1811, 0.9166], ["Al", 0.34, 0.3697, 0.8403], ["O", 0.347, 0.348, 0.7501], ["O", 0.0131, 0.8254, 0.7053], ["Al", 0.0793, 0.7645, 0.7373], ["Al", 0.4937, 0.1626, 0.6723], ["O", 0.6495, 0.8286, 0.6501], ["Al", 0.7183, 0.7257, 0.9391], ["Al", 0.5686, 0.8849, 0.7733], ["Al", 0.3724, 0.7286, 0.8856], ["O", 0.653, 0.3373, 0.6512], ["O", 0.7589, 0.1328, 0.9115], ["O", 0.6417, 0.1868, 0.7009], ["O", 0.1094, 0.9047, 0.8274], ["O", 0.9833, 0.5021, 0.6507], ["O", 0.1347, 0.3089, 0.6501], ["O", 0.1666, 0.6544, 0.8023], ["O", 0.6244, 0.5514, 0.7966], ["Al", 0.3558, 0.9873, 0.7717], ["O", 0.7925, 0.8788, 0.9135], ["O", 0.0322, 0.1499, 0.9135], ["O", 0.3438, 0.1547, 0.6501], ["O", 0.3062, 0.3564, 0.919], ["Sc", 0.2093, 0.3085, 0.7823], ["O", 0.697, 0.6878, 0.8597], ["Al", 0.8603, 0.0552, 0.9344], ["Al", 0.3171, 0.641, 0.8186], ["Al", 0.8428, 0.2407, 0.8792], ["O", 0.9989, 0.3287, 0.699], ["O", 0.3225, 0.188, 0.9622], ["O", 0.1735, 0.1853, 0.6994], ["Al", 0.749, 0.8685, 0.875], ["O", 0.684, 0.0409, 0.7937], ["Al", 0.8077, 0.536, 0.7388], ["O", 0.2702, 0.4601, 0.8154], ["O", 0.8264, 0.8142, 0.8066], ["O", 0.3351, 0.6585, 0.9647], ["Al", 0.1963, 0.3954, 0.8891], ["Al", 0.0203, 0.1809, 0.6785], ["O", 0.6176, 0.2974, 0.8169], ["Al", 0.5253, 0.3387, 0.7869], ["Sc", 0.1657, 0.499, 0.7179], ["Al", 0.7153, 0.7166, 0.7758], ["O", 0.4997, 0.3817, 0.862], ["O", 0.3594, 0.2836, 0.8076], ["Al", 0.2107, 0.6981, 0.9421], ["O", 0.8188, 0.647, 0.6501], ["Al", 0.2082, 0.819, 0.824], ["O", 0.3777, 0.9484, 0.8082], ["O", 0.3407, 0.5042, 0.7005], ["Al", 0.4791, 0.6539, 0.6763], ["Sc", 0.503, 0.3478, 0.9364], ["O", 0.3195, 0.8343, 0.9093], ["Al", 0.9872, 0.9636, 0.8217], ["Al", 0.3206, 0.4985, 0.9458], ["Al", 0.6506, 0.1599, 0.9409], ["Sc", 0.8366, 0.3356, 0.6793], ["Al", 0.5534, 0.2436, 0.7292], ["O", 0.6596, 0.3204, 0.9617], ["O", 0.6613, 0.391, 0.7537], ["O", 0.8281, 0.1742, 0.6507], ["Sc", 0.1742, 0.0131, 0.6805], ["O", 0.8164, 0.6717, 0.9614], ["O", 0.7482, 0.3315, 0.8658], ["O", 0.4518, 0.1672, 0.7617], ["O", 0.1881, 0.7118, 0.7122], ["Sc", 0.9986, 0.6769, 0.6736], ["O", 0.5204, 0.0147, 0.9626], ["Al", 0.547, 0.5491, 0.8793], ["O", 0.4772, 0.5011, 0.9648], ["O", 0.8267, 0.7035, 0.7479], ["O", 0.9094, 0.3484, 0.8045], ["O", 0.4419, 0.9053, 0.7501], ["O", 0.98, 0.5762, 0.752], ["O", 0.1785, 0.9008, 0.7606], ["O", 0.4582, 0.0663, 0.8636], ["O", 0.0032, 0.124, 0.8028], ["O", 0.511, 0.5102, 0.6506], ["O", 0.1542, 0.8395, 0.6502], ["O", 0.499, 0.8204, 0.697], ["Sc", 0.7947, 0.826, 0.7151], ["O", 0.3614, 0.0185, 0.699], ["Al", 0.3741, 0.8647, 0.7123], ["O", 0.1888, 0.8301, 0.962], ["Al", 0.0393, 0.5017, 0.7822], ["O", 0.5654, 0.8413, 0.873], ["O", 0.2143, 0.0489, 0.9015], ["O", 0.0475, 0.5398, 0.96], ["O", 0.131, 0.4347, 0.7604], ["O", 0.3791, 0.5373, 0.8683], ["Al", 0.8037, 0.397, 0.8284], ["Al", 0.8539, 0.1545, 0.8106], ["Al", 0.0943, 0.087, 0.8826], ["O", 0.3484, 0.6594, 0.6508], ["O", 0.8095, 0.508, 0.6991], ["O", 0.1748, 0.3399, 0.9647], ["O", 0.1942, 0.2538, 0.8632], ["O", 0.641, 0.651, 0.6952], ["O", 0.608, 0.5684, 0.9157], ["Al", 0.5587, 0.2536, 0.8561], ["O", 0.8521, 0.0223, 0.6968], ["O", 0.9342, 0.9724, 0.8601], ["Sc", 0.543, 0.9595, 0.8364], ["O", 0.6753, 0.8325, 0.9632], ["Al", 0.3391, 0.3417, 0.7114], ["Al", 0.7587, 0.6456, 0.8265], ["Al", 0.1698, 0.1853, 0.9421], ["O", 0.8751, 0.5795, 0.8258], ["O", 0.0253, 0.3664, 0.8788], ["O", 0.5189, 0.0293, 0.6499], ["O", 0.0178, 0.0189, 0.652]]}, "structure_after_r2scan": {"lattice_angstrom": [[9.228, 5.328, 0.0], [-9.228, 5.328, 0.0], [0.0, 0.0, 44.659]], "sites_fractional": [["Si", 0.9981, 0.4974, 0.6134], ["Si", 0.1656, 0.8325, 0.6134], ["Si", 0.0023, 0.0014, 0.6153], ["Si", 0.1615, 0.3276, 0.6152], ["Si", 0.3346, 0.6622, 0.6155], ["Si", 0.3329, 0.1632, 0.6134], ["Si", 0.4973, 0.4977, 0.6138], ["Si", 0.6631, 0.8297, 0.6139], ["Si", 0.5006, 0.9997, 0.6131], ["Si", 0.6641, 0.3326, 0.6129], ["Si", 0.8291, 0.6629, 0.6132], ["Si", 0.8323, 0.1662, 0.6132], ["C", 0.1669, 0.665, 0.601], ["C", 0.3326, 0.9973, 0.5995], ["C", 0.1673, 0.1646, 0.5999], ["C", 0.3301, 0.495, 0.6004], ["C", 0.4983, 0.832, 0.5999], ["C", 0.4981, 0.3316, 0.5998], ["C", 0.6644, 0.6646, 0.5996], ["C", 0.8331, 0.9985, 0.601], ["C", 0.6665, 0.1672, 0.5994], ["C", 0.8315, 0.498, 0.5994], ["C", 0.9972, 0.8318, 0.6005], ["C", 0.9982, 0.3321, 0.5996], ["Si", 0.1671, 0.6663, 0.5579], ["Si", 0.333, 0.9991, 0.5572], ["Si", 0.167, 0.1664, 0.5576], ["Si", 0.3325, 0.4987, 0.5579], ["Si", 0.4993, 0.8329, 0.5576], ["Si", 0.4992, 0.3331, 0.5573], ["Si", 0.6662, 0.6664, 0.5573], ["Si", 0.8335, 0.9997, 0.5578], ["Si", 0.6669, 0.167, 0.5571], ["Si", 0.8328, 0.4993, 0.5571], ["Si", 0.9992, 0.8333, 0.5576], ["Si", 0.9998, 0.3332, 0.5574], ["C", 0.1667, 0.5, 0.5433], ["C", 0.3333, 0.8333, 0.5433], ["C", 0.1667, 1.0, 0.5433], ["C", 0.3333, 0.3333, 0.5433], ["C", 0.5, 0.6667, 0.5433], ["C", 0.5, 0.1667, 0.5433], ["C", 0.6667, 0.5, 0.5433], ["C", 0.8333, 0.8333, 0.5433], ["C", 0.6667, 1.0, 0.5433], ["C", 0.8333, 0.3333, 0.5433], ["C", 0.0, 0.6667, 0.5433], ["C", 0.0, 0.1667, 0.5433], ["Si", 0.1667, 0.5, 0.5009], ["Si", 0.3333, 0.8333, 0.5009], ["Si", 0.1667, 1.0, 0.5009], ["Si", 0.3333, 0.3333, 0.5009], ["Si", 0.5, 0.6667, 0.5009], ["Si", 0.5, 0.1667, 0.5009], ["Si", 0.6667, 0.5, 0.5009], ["Si", 0.8333, 0.8333, 0.5009], ["Si", 0.6667, 1.0, 0.5009], ["Si", 0.8333, 0.3333, 0.5009], ["Si", 0.0, 0.6667, 0.5009], ["Si", 0.0, 0.1667, 0.5009], ["C", 0.1667, 0.6667, 0.4868], ["C", 0.3333, 0.0, 0.4868], ["C", 0.1667, 0.1667, 0.4868], ["C", 0.3333, 0.5, 0.4868], ["C", 0.5, 0.8333, 0.4868], ["C", 0.5, 0.3333, 0.4868], ["C", 0.6667, 0.6667, 0.4868], ["C", 0.8333, 0.0, 0.4868], ["C", 0.6667, 0.1667, 0.4868], ["C", 0.8333, 0.5, 0.4868], ["C", 0.0, 0.8333, 0.4868], ["C", 0.0, 0.3333, 0.4868], ["Si", 0.1667, 0.6667, 0.4445], ["Si", 0.3333, 0.0, 0.4445], ["Si", 0.1667, 0.1667, 0.4445], ["Si", 0.3333, 0.5, 0.4445], ["Si", 0.5, 0.8333, 0.4445], ["Si", 0.5, 0.3333, 0.4445], ["Si", 0.6667, 0.6667, 0.4445], ["Si", 0.8333, 0.0, 0.4445], ["Si", 0.6667, 0.1667, 0.4445], ["Si", 0.8333, 0.5, 0.4445], ["Si", 0.0, 0.8333, 0.4445], ["Si", 0.0, 0.3333, 0.4445], ["C", 1.0, 0.5, 0.4305], ["C", 0.1667, 0.8333, 0.4305], ["C", 0.0, 0.0, 0.4305], ["C", 0.1667, 0.3333, 0.4305], ["C", 0.3333, 0.6667, 0.4305], ["C", 0.3333, 0.1667, 0.4305], ["C", 0.5, 0.5, 0.4305], ["C", 0.6667, 0.8333, 0.4305], ["C", 0.5, 1.0, 0.4305], ["C", 0.6667, 0.3333, 0.4305], ["C", 0.8333, 0.6667, 0.4305], ["C", 0.8333, 0.1667, 0.4305], ["Si", 1.0, 0.5, 0.3881], ["Si", 0.1667, 0.8333, 0.3881], ["Si", 0.0, 0.0, 0.3881], ["Si", 0.1667, 0.3333, 0.3881], ["Si", 0.3333, 0.6667, 0.3881], ["Si", 0.3333, 0.1667, 0.3881], ["Si", 0.5, 0.5, 0.3881], ["Si", 0.6667, 0.8333, 0.3881], ["Si", 0.5, 1.0, 0.3881], ["Si", 0.6667, 0.3333, 0.3881], ["Si", 0.8333, 0.6667, 0.3881], ["Si", 0.8333, 0.1667, 0.3881], ["C", 0.1667, 0.6667, 0.374], ["C", 0.3333, 0.0, 0.374], ["C", 0.1667, 0.1667, 0.374], ["C", 0.3333, 0.5, 0.374], ["C", 0.5, 0.8333, 0.374], ["C", 0.5, 0.3333, 0.374], ["C", 0.6667, 0.6667, 0.374], ["C", 0.8333, 0.0, 0.374], ["C", 0.6667, 0.1667, 0.374], ["C", 0.8333, 0.5, 0.374], ["C", 0.0, 0.8333, 0.374], ["C", 0.0, 0.3333, 0.374], ["H", 0.1667, 0.6667, 0.35], ["H", 0.3333, 0.0, 0.35], ["H", 0.1667, 0.1667, 0.35], ["H", 0.3333, 0.5, 0.35], ["H", 0.5, 0.8333, 0.35], ["H", 0.5, 0.3333, 0.35], ["H", 0.6667, 0.6667, 0.35], ["H", 0.8333, 0.0, 0.35], ["H", 0.6667, 0.1667, 0.35], ["H", 0.8333, 0.5, 0.35], ["H", 0.0, 0.8333, 0.35], ["H", 0.0, 0.3333, 0.35], ["Si", 0.0103, 0.5094, 0.9961], ["Si", 0.1712, 0.8348, 0.9984], ["Si", 0.9988, 0.0032, 0.0003], ["Si", 0.1648, 0.3341, 0.002], ["Si", 0.3353, 0.6678, 0.0018], ["Si", 0.331, 0.1676, 0.9999], ["Si", 0.4977, 0.5013, 0.0015], ["Si", 0.6686, 0.8338, 0.9998], ["Si", 0.5028, 0.0016, 0.9989], ["Si", 0.6692, 0.3324, 0.9991], ["Si", 0.8315, 0.6667, 0.9979], ["Si", 0.8316, 0.165, 0.0001], ["C", 0.1698, 0.6697, 0.0145], ["C", 0.3353, 0.003, 0.013], ["C", 0.1663, 0.1675, 0.0148], ["C", 0.3321, 0.5001, 0.0154], ["C", 0.5022, 0.8348, 0.0136], ["C", 0.5014, 0.3342, 0.013], ["C", 0.6662, 0.6665, 0.0141], ["C", 0.8328, 0.0001, 0.0146], ["C", 0.6677, 0.1679, 0.0143], ["C", 0.8372, 0.5018, 0.0114], ["C", 0.001, 0.8346, 0.0119], ["C", 0.9985, 0.3359, 0.0127], ["Si", 0.1667, 0.6669, 0.0562], ["Si", 0.3337, 0.0004, 0.0557], ["Si", 0.1665, 0.1663, 0.0567], ["Si", 0.333, 0.5001, 0.0571], ["Si", 0.5005, 0.8339, 0.0561], ["Si", 0.5005, 0.3332, 0.056], ["Si", 0.6667, 0.6667, 0.0562], ["Si", 0.8329, 0.9998, 0.0565], ["Si", 0.6668, 0.1669, 0.0562], ["Si", 0.8346, 0.5003, 0.055], ["Si", 0.0001, 0.8332, 0.0553], ["Si", 0.9992, 0.3343, 0.0557], ["C", 0.1667, 0.5, 0.0704], ["C", 0.3333, 0.8333, 0.0704], ["C", 0.1667, 1.0, 0.0704], ["C", 0.3333, 0.3333, 0.0704], ["C", 0.5, 0.6667, 0.0704], ["C", 0.5, 0.1667, 0.0704], ["C", 0.6667, 0.5, 0.0704], ["C", 0.8333, 0.8333, 0.0704], ["C", 0.6667, 1.0, 0.0704], ["C", 0.8333, 0.3333, 0.0704], ["C", 0.0, 0.6667, 0.0704], ["C", 0.0, 0.1667, 0.0704], ["Si", 0.1667, 0.5, 0.1128], ["Si", 0.3333, 0.8333, 0.1128], ["Si", 0.1667, 1.0, 0.1128], ["Si", 0.3333, 0.3333, 0.1128], ["Si", 0.5, 0.6667, 0.1128], ["Si", 0.5, 0.1667, 0.1128], ["Si", 0.6667, 0.5, 0.1128], ["Si", 0.8333, 0.8333, 0.1128], ["Si", 0.6667, 1.0, 0.1128], ["Si", 0.8333, 0.3333, 0.1128], ["Si", 0.0, 0.6667, 0.1128], ["Si", 0.0, 0.1667, 0.1128], ["C", 0.1667, 0.6667, 0.1269], ["C", 0.3333, 0.0, 0.1269], ["C", 0.1667, 0.1667, 0.1269], ["C", 0.3333, 0.5, 0.1269], ["C", 0.5, 0.8333, 0.1269], ["C", 0.5, 0.3333, 0.1269], ["C", 0.6667, 0.6667, 0.1269], ["C", 0.8333, 0.0, 0.1269], ["C", 0.6667, 0.1667, 0.1269], ["C", 0.8333, 0.5, 0.1269], ["C", 0.0, 0.8333, 0.1269], ["C", 0.0, 0.3333, 0.1269], ["Si", 0.1667, 0.6667, 0.1692], ["Si", 0.3333, 0.0, 0.1692], ["Si", 0.1667, 0.1667, 0.1692], ["Si", 0.3333, 0.5, 0.1692], ["Si", 0.5, 0.8333, 0.1692], ["Si", 0.5, 0.3333, 0.1692], ["Si", 0.6667, 0.6667, 0.1692], ["Si", 0.8333, 0.0, 0.1692], ["Si", 0.6667, 0.1667, 0.1692], ["Si", 0.8333, 0.5, 0.1692], ["Si", 0.0, 0.8333, 0.1692], ["Si", 0.0, 0.3333, 0.1692], ["C", 1.0, 0.5, 0.1831], ["C", 0.1667, 0.8333, 0.1831], ["C", 0.0, 0.0, 0.1831], ["C", 0.1667, 0.3333, 0.1831], ["C", 0.3333, 0.6667, 0.1831], ["C", 0.3333, 0.1667, 0.1831], ["C", 0.5, 0.5, 0.1831], ["C", 0.6667, 0.8333, 0.1831], ["C", 0.5, 1.0, 0.1831], ["C", 0.6667, 0.3333, 0.1831], ["C", 0.8333, 0.6667, 0.1831], ["C", 0.8333, 0.1667, 0.1831], ["Si", 1.0, 0.5, 0.2255], ["Si", 0.1667, 0.8333, 0.2255], ["Si", 0.0, 0.0, 0.2255], ["Si", 0.1667, 0.3333, 0.2255], ["Si", 0.3333, 0.6667, 0.2255], ["Si", 0.3333, 0.1667, 0.2255], ["Si", 0.5, 0.5, 0.2255], ["Si", 0.6667, 0.8333, 0.2255], ["Si", 0.5, 1.0, 0.2255], ["Si", 0.6667, 0.3333, 0.2255], ["Si", 0.8333, 0.6667, 0.2255], ["Si", 0.8333, 0.1667, 0.2255], ["C", 0.1667, 0.6667, 0.2396], ["C", 0.3333, 0.0, 0.2396], ["C", 0.1667, 0.1667, 0.2396], ["C", 0.3333, 0.5, 0.2396], ["C", 0.5, 0.8333, 0.2396], ["C", 0.5, 0.3333, 0.2396], ["C", 0.6667, 0.6667, 0.2396], ["C", 0.8333, 0.0, 0.2396], ["C", 0.6667, 0.1667, 0.2396], ["C", 0.8333, 0.5, 0.2396], ["C", 0.0, 0.8333, 0.2396], ["C", 0.0, 0.3333, 0.2396], ["H", 0.1667, 0.6667, 0.2636], ["H", 0.3333, 0.0, 0.2636], ["H", 0.1667, 0.1667, 0.2636], ["H", 0.3333, 0.5, 0.2636], ["H", 0.5, 0.8333, 0.2636], ["H", 0.5, 0.3333, 0.2636], ["H", 0.6667, 0.6667, 0.2636], ["H", 0.8333, 0.0, 0.2636], ["H", 0.6667, 0.1667, 0.2636], ["H", 0.8333, 0.5, 0.2636], ["H", 0.0, 0.8333, 0.2636], ["H", 0.0, 0.3333, 0.2636], ["O", 0.4962, 0.3127, 0.6985], ["Sc", 0.6658, 0.9834, 0.6771], ["O", 0.7813, 0.0887, 0.8476], ["O", 0.6724, 0.8003, 0.7532], ["O", 0.8147, 0.1476, 0.9633], ["O", 0.301, 0.7249, 0.8501], ["Al", 0.6567, 0.5034, 0.674], ["O", 0.2745, 0.5629, 0.9118], ["O", 0.4864, 0.7457, 0.8046], ["O", 0.0012, 0.0336, 0.9637], ["Al", 0.3658, 0.0052, 0.8997], ["O", 0.5152, 0.1678, 0.9165], ["Al", 0.3381, 0.3471, 0.8401], ["O", 0.358, 0.3337, 0.7502], ["O", 0.0127, 0.8218, 0.7049], ["Al", 0.0637, 0.7498, 0.7382], ["Al", 0.4952, 0.1571, 0.6719], ["O", 0.6485, 0.8217, 0.6505], ["Al", 0.7099, 0.7091, 0.9392], ["Al", 0.5674, 0.8609, 0.7731], ["Al", 0.3739, 0.7182, 0.8862], ["O", 0.6536, 0.3328, 0.6512], ["O", 0.7548, 0.1141, 0.9118], ["O", 0.6427, 0.1766, 0.7003], ["O", 0.1097, 0.8816, 0.8282], ["O", 0.984, 0.497, 0.6507], ["O", 0.1349, 0.3054, 0.6505], ["O", 0.1673, 0.6311, 0.8025], ["O", 0.6299, 0.5329, 0.7955], ["Al", 0.3529, 0.9653, 0.7723], ["O", 0.7876, 0.8585, 0.9133], ["O", 0.027, 0.1251, 0.9141], ["O", 0.3442, 0.1495, 0.6504], ["O", 0.2999, 0.3396, 0.9194], ["Sc", 0.2124, 0.2883, 0.7814], ["O", 0.6977, 0.6673, 0.859], ["Al", 0.8514, 0.0326, 0.9356], ["Al", 0.317, 0.6172, 0.8193], ["Al", 0.8436, 0.2187, 0.8792], ["O", 0.9959, 0.319, 0.6991], ["O", 0.3174, 0.1809, 0.9626], ["O", 0.1742, 0.1798, 0.6999], ["Al", 0.7491, 0.8473, 0.8746], ["O", 0.6838, 0.0164, 0.794], ["Al", 0.808, 0.5132, 0.7385], ["O", 0.2654, 0.4355, 0.8149], ["O", 0.8312, 0.7934, 0.8063], ["O", 0.333, 0.6524, 0.9643], ["Al", 0.2004, 0.3798, 0.8881], ["Al", 0.0211, 0.1743, 0.6784], ["O", 0.6179, 0.2764, 0.8162], ["Al", 0.5253, 0.3191, 0.7861], ["Sc", 0.1635, 0.4902, 0.7176], ["Al", 0.7244, 0.6986, 0.7751], ["O", 0.5001, 0.3584, 0.862], ["O", 0.3611, 0.2647, 0.8074], ["Al", 0.2099, 0.6969, 0.9433], ["O", 0.8209, 0.6427, 0.6505], ["Al", 0.2067, 0.795, 0.8241], ["O", 0.3762, 0.9267, 0.8087], ["O", 0.3425, 0.4976, 0.7015], ["Al", 0.48, 0.6471, 0.6762], ["Sc", 0.4967, 0.3314, 0.9361], ["O", 0.3199, 0.8206, 0.9102], ["Al", 0.9899, 0.9426, 0.822], ["Al", 0.3214, 0.4918, 0.9451], ["Al", 0.6515, 0.1495, 0.9411], ["Sc", 0.8371, 0.3283, 0.6785], ["Al", 0.5441, 0.222, 0.7286], ["O", 0.6557, 0.3114, 0.9617], ["O", 0.6584, 0.3703, 0.7527], ["O", 0.8269, 0.1664, 0.6508], ["Sc", 0.1755, 0.0086, 0.6803], ["O", 0.8125, 0.6629, 0.9618], ["O", 0.7502, 0.3086, 0.8648], ["O", 0.4514, 0.1451, 0.7621], ["O", 0.1812, 0.703, 0.7119], ["Sc", 0.0022, 0.6716, 0.6738], ["O", 0.5191, 0.0072, 0.9629], ["Al", 0.5475, 0.5283, 0.8782], ["O", 0.4785, 0.4986, 0.9644], ["O", 0.8437, 0.6899, 0.7476], ["O", 0.9107, 0.3248, 0.8038], ["O", 0.438, 0.8827, 0.7506], ["O", 0.9805, 0.5524, 0.7515], ["O", 0.1747, 0.8818, 0.7615], ["O", 0.4651, 0.0463, 0.8637], ["O", 0.0047, 0.1012, 0.8026], ["O", 0.5115, 0.5052, 0.6508], ["O", 0.1545, 0.8358, 0.6505], ["O", 0.4974, 0.8117, 0.6973], ["Sc", 0.8012, 0.8176, 0.7144], ["O", 0.3648, 0.014, 0.7001], ["Al", 0.3697, 0.8529, 0.7126], ["O", 0.1894, 0.829, 0.9626], ["Al", 0.0421, 0.4797, 0.7818], ["O", 0.5641, 0.8197, 0.8731], ["O", 0.2141, 0.0237, 0.8988], ["O", 0.0479, 0.5386, 0.9603], ["O", 0.1352, 0.4159, 0.7594], ["O", 0.3788, 0.5099, 0.8662], ["Al", 0.8043, 0.374, 0.8273], ["Al", 0.8555, 0.131, 0.8104], ["Al", 0.0929, 0.0665, 0.883], ["O", 0.3478, 0.6533, 0.6512], ["O", 0.8121, 0.4998, 0.6986], ["O", 0.1739, 0.3375, 0.9648], ["O", 0.1923, 0.2326, 0.8633], ["O", 0.643, 0.6423, 0.6956], ["O", 0.6027, 0.5515, 0.9152], ["Al", 0.5611, 0.2331, 0.8555], ["O", 0.8526, 0.0137, 0.6971], ["O", 0.9344, 0.9503, 0.8603], ["Sc", 0.5446, 0.9386, 0.8357], ["O", 0.6841, 0.8338, 0.9629], ["Al", 0.343, 0.335, 0.7115], ["Al", 0.7608, 0.6244, 0.826], ["Al", 0.162, 0.1805, 0.9435], ["O", 0.8753, 0.5563, 0.8253], ["O", 0.026, 0.3466, 0.8802], ["O", 0.5181, 0.0232, 0.6499], ["O", 0.0192, 0.016, 0.6522]]}, "definitions": "The barrier for holes is the channel's valence edge less the insulator's, and that for electrons is the insulator's conduction edge less the channel's. By our own rule, the glass's valence edge passes over one filled level for every 20 anions, which in oxides usually puts it 0.2 to 0.7 eV under the highest, and with nitrogen can put it further. Its conduction edge passes over up to as many empty levels that are spread over fewer than ten atoms.", "notes_on_the_results": {"known_limit": "Against 12 measured cases on GaN and SiC, ten of this method's conduction edges were within about 0.8 eV, as often high as low. MgO's was about 3 eV too low, and that of an oxide of Al and Ti 1.5 eV too high. So a change in the barrier for electrons between insulators was no better than predicting none. "}, "run_times": ["r²SCAN and HSE06 on the channel's crystal (8 atoms): 8 s on 16 vCPUs (Intel Xeon).", "melt, quench and vibrations of the glass with PET-MAD, 6 runs (125 atoms): 2,991 to 3,122 s each on 4 vCPUs (AMD EPYC).", "r²SCAN relaxation of the glass in the DFT code, 6 runs (125 atoms): 108 to 453 s each on 16 vCPUs (AMD EPYC, Intel Xeon).", "levels of the glass in the DFT code, once with HSE06 and twice with dielectric-dependent PBE0, 6 runs (125 atoms): 178 to 411 s each on 16 vCPUs (AMD EPYC, Intel Xeon).", "melt and quench of the insulator on the channel with PET-MAD, 10 runs (290 atoms): 702 to 3,995 s each on 16 vCPUs (AMD EPYC, Intel Xeon).", "r²SCAN relaxation of the stack in the DFT code, 10 runs (386 atoms): 147 to 350 s each on 16 vCPUs (AMD EPYC, Intel Xeon)."]}